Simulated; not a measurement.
{"property": "core-level binding energies and their shifts (XPS)", "surface": "hydroxylated bixbyite In₂O₃(111), with 3.4 bridging OH per nm²", "species": "HCl (hydrogen chloride), after a reaction on the surface. It is split into Cl (bonded to the surface's In) and H (bonded to the surface's O). Within the adsorbate 1 Cl–H bond opened. Within the slab 2 In–O bonds opened and 1 In–O bond formed.", "structure_from": "r²SCAN+rVV10 in our DFT code relaxed it, after a search with a learned potential. That search was for the whole adsorbate and met this product on the way, so other products may lie lower, and the barrier to it wasn't calculated. In that functional it lies at -2.00 eV from the clean slab and the free adsorbate.", "series": ["Core levels of the products of the adsorption of the hydrides of Si, P, S and Cl on hydroxylated bixbyite In₂O₃(111), with 3.4 bridging OH per nm², changing the element", "Core levels of the products of the adsorption of the hydrogen halides on hydroxylated bixbyite In₂O₃(111), with 3.4 bridging OH per nm², changing the halogen", "Core levels of the products of the adsorption of chlorinating gases on hydroxylated bixbyite In₂O₃(111), with 3.4 bridging OH per nm², changing the gas", "Core levels of the products of the adsorption of HCl on hydroxylated crystalline oxides, changing the oxide", "Core levels of the products of the adsorption of HCl on bixbyite In₂O₃(111), changing how the surface is ended"], "slab": "The slab was cut from the bulk crystal, with 3 trilayers, of which the lowest is held. Water was split on it, at places that were sought with the learned potential PET-MAD and ranked in r²SCAN+rVV10. Its back has the same ending, which is held too. Here its cell has 13 H, 78 O, 48 In and Cl in all, on 1.78 nm², which makes 0.56 of the added species per nm².", "definition": "A binding energy is the energy that takes one electron out of that atom's core shell, with the other electrons relaxed and the nuclei held, as in the main line of an X-ray photoelectron spectrum (XPS). It counts from the clean face's vacuum level, with the substrate's own lines held where they are on the clean face, as spectra are aligned in practice. A measured spectrum counts from the sample's Fermi level, and so lies several eV lower, so it's the distances between the lines here, the substrate's included, that compare with one. A shift is this line less the other, so that a positive one is a higher binding energy. Its initial-state part is the change in the depth of the shell's Kohn–Sham level without a hole, and its final-state part is the rest, which is negative where the hole is better screened. Satellites, multiplets and vibrations are left out.", "method": "Plane-wave PAW DFT in VASP 6.6.1, in r²SCAN, HSE06 and PBEsol, all on that one structure, with a cutoff of 450 eV, real-space projectors, Gaussian smearing of 0.05 eV, the Γ point, and the Coulomb kernel cut off across the vacuum. The PAW files are H, O, In_d and Cl_GW. Each energy is the difference of two self-consistent total energies, with and without the hole (ΔSCF). The hole is spherical and has no spin, and the rest of the core is frozen. The runs have no spin. The electron leaves the slab. Our own classical correction turns the thin slab, with a hole in every cell, into a thick solid with one hole. It treats the hole as a charge in a layered dielectric (after Komsa and Pasquarello, Phys. Rev. Lett. 110, 095505, 2013), whose permittivity is the slab's own answer to a field in r²SCAN. With a hole the bands' fillings are held, with few or no empty bands, so VASP's warnings of too few bands and of their order are expected. The energy is minimised until a step gains under 3 meV, or for at most 16 steps (twice, if those still gain over 30), in PBEsol from the ground state's orbitals, and then in each other functional from the last one's. That aims at the state which grows out of the ground state, though where the hole pulls an empty level down, electrons can drift into it. Charges are Bader's, from critic2, and count the hole's own. They're only a rough guide to a shift, since a hole makes its atom's basin swell, and the border between two atoms of one element moves easily. So a species' gain of Bader electrons overstates what the hole draws from the slab, most of all where its atom is bonded to the surface. A bond here is a distance within about 0.4 Å of the sum of two covalent radii.", "scale": "The calculation gives only differences, so each functional is made to match one measured line of each element, which no shift depends on: Cl 2p3/2 at 207.39 eV in HCl gas (as given by Beach, 1985); In 3d5/2 at 443.9 eV from the Fermi level in indium (as given by the X-Ray Data Booklet), with HSE06 made to match r²SCAN on InMe3 gas instead; O 1s at 539.9 eV in H2O gas (as given by Ozaki et al., 2016). ", "known_errors": "Our lab check was on OH, water and small molecules on oxides, half of them on TiO₂. r²SCAN missed 14 measured shifts between two lines of one element in one sample by 0.30 eV on average, or 11% of their mean size (HSE06 by 0.31 eV and PBEsol by 0.29 eV), and by 1.1 at most, and had the right sign in 14 of the 14 of 0.2 eV or more. It missed 4 distances between lines of unlike elements by 0.34 eV on average, or 0.16% (HSE06 by 0.26 eV and PBEsol by 0.53 eV), and by 0.5 at most. That met our own marks. It had no case like this one, with such a species on this sort of substrate, so these values' errors may be larger. The scale of In is set in a metallic crystal, and carries over to other materials less well. On such scales r²SCAN's binding energies of gases were off from measurements by -0.1 to +0.1 eV for Sn, -1.2 to -0.3 eV for Ti, -1.1 to -0.3 eV for Cr, +0.3 to +0.4 eV for Fe and +0.2 to +0.9 eV for Co (at most 0.3%), and no other element was tested. A distance between such a line and another element's has that error too, and shifts between like compounds should be surer. On the molecules by which we chose the PAW files, r²SCAN's shifts differed on average from those of all-electron PySCF, whose whole core relaxes, by 0.09 eV for Cl (3%; 7 molecules; 0.03 eV in the final-state part alone), 0.04 eV for In (2%; 3 molecules; 0.08 eV in the final-state part alone) and 0.03 eV for O (2%; 8 molecules; 0.05 eV in the final-state part alone). In tests on a few insulators and semiconductors, a line moved by 0.03 eV on average and 0.16 at most with the holes twice as far apart, at the same coverage (21 holes, in PBEsol); by 0.03 eV on average and 0.10 at most with a thicker slab (9 holes, in PBEsol); by 0.01 eV on average and 0.08 at most with a finer k-mesh (15 holes, in PBEsol); by 0.03 eV on average and 0.13 at most with a cutoff of 600 eV and exact projectors (9 holes, in r²SCAN). Between our thin slabs of one compound, the distance of the substrate's own lines from each other varies by up to about 0.4 eV (0.7 in SrTiO₃). No shift of a surface species from a free molecule was checked against measurements, and such a one also has the error of the face's vacuum level. The lines are for this coverage, and include the field of the species in the other cells. In three PBEsol tests outside metals, a quarter of the coverage moved a line by 0.14 to 0.37 eV, or 14 to 27% of the species' change to the vacuum level. A line also depends on its structure: bonds 0.02 Å shorter moved one molecule's Hf 4f by 0.22 eV.", "substrate": {"about": "Its own lines are of a hole on one atom near the clean slab's middle, which is only 4 Å under its outermost atoms, moved by their initial-state shifts to the mean of that element's atoms there.", "binding_energy_eV": {"In 3d5/2": {"r²SCAN": 448.24, "HSE06": 448.26, "PBEsol": 448.19}, "O 1s": {"r²SCAN": 533.87, "HSE06": 533.83, "PBEsol": 534.06}}, "standard_deviation_of_those_atoms'_levels_in_r²SCAN_eV": {"In": 0.26, "O": 0.22}, "electronic_permittivity_in_the_slab's_middle_in_r²SCAN": 4.3, "change_of_the_vacuum_level_from_the_clean_face's_in_r²SCAN_eV": 0.25}, "lines": [{"line": "Cl 2p3/2", "atom": "Cl1", "which_is": "Cl, bonded to In of the surface", "atoms_like_it_with_itself": 1, "bond_lengths_ang": {"surface In": [2.67]}, "hydrogen_bonds": ["accepted from O, 2.14 Å from the H"], "height_over_the_clean_face's_outermost_heavy_atom_ang": 0.6, "binding_energy_eV": {"r²SCAN": 202.86, "HSE06": 202.83, "PBEsol": 202.87}, "shifts": [{"from": "free HCl's Cl bonded to H", "eV": {"r²SCAN": -4.53, "HSE06": -4.56, "PBEsol": -4.52}, "initial-state_part_in_r²SCAN_eV": -1.68, "final-state_part_in_r²SCAN_eV": -2.85}], "in_r²SCAN": {"bader_charge_without_and_with_the_hole_e": [-0.7, 0.02], "species'_gain_of_bader_electrons_with_the_hole": 0.28, "correction_for_the_hole's_images_already_included_eV": 1.86}}, {"line": "In 3d5/2", "atom": "In2", "which_is": "surface In bonded to 5 O, and to Cl of the species", "atoms_like_it_with_itself": 1, "bond_lengths_ang": {"O": [2.09, 2.15, 2.16, 2.22, 2.29], "species Cl": [2.67]}, "height_over_the_clean_face's_outermost_heavy_atom_ang": -1.3, "binding_energy_eV": {"r²SCAN": 448.8, "HSE06": 448.83, "PBEsol": 448.7}, "shifts": [{"from": "the substrate's own line", "eV": {"r²SCAN": 0.56, "HSE06": 0.57, "PBEsol": 0.52}, "initial-state_part_in_r²SCAN_eV": 0.45, "final-state_part_in_r²SCAN_eV": 0.11}], "in_r²SCAN": {"bader_charge_without_and_with_the_hole_e": [1.91, 2.33], "correction_for_the_hole's_images_already_included_eV": 1.71}}, {"line": "O 1s", "atom": "O3", "which_is": "surface O bonded to 2 H and In", "atoms_like_it_with_itself": 1, "bond_lengths_ang": {"H": [0.97, 0.98], "In": [2.3]}, "hydrogen_bonds": ["donated to O, 2.10 Å from the H", "donated to Cl, 2.14 Å from the H"], "height_over_the_clean_face's_outermost_heavy_atom_ang": 0.6, "binding_energy_eV": {"r²SCAN": 537.79, "HSE06": 537.8, "PBEsol": 537.66}, "shifts": [{"from": "the substrate's own line", "eV": {"r²SCAN": 3.92, "HSE06": 3.97, "PBEsol": 3.6}, "initial-state_part_in_r²SCAN_eV": 1.87, "final-state_part_in_r²SCAN_eV": 2.05}], "in_r²SCAN": {"bader_charge_without_and_with_the_hole_e": [-1.3, -0.88], "correction_for_the_hole's_images_already_included_eV": 1.88}}, {"line": "In 3d5/2", "atom": "In4", "which_is": "surface In bonded to 6 O", "atoms_like_it_with_itself": 1, "bond_lengths_ang": {"O": [2.11, 2.15, 2.19, 2.21, 2.25, 2.3]}, "height_over_the_clean_face's_outermost_heavy_atom_ang": -1.7, "binding_energy_eV": {"r²SCAN": 448.64, "HSE06": 448.66, "PBEsol": 448.55}, "shifts": [{"from": "the substrate's own line", "eV": {"r²SCAN": 0.39, "HSE06": 0.4, "PBEsol": 0.37}, "initial-state_part_in_r²SCAN_eV": 0.28, "final-state_part_in_r²SCAN_eV": 0.11}], "in_r²SCAN": {"bader_charge_without_and_with_the_hole_e": [1.93, 2.36], "correction_for_the_hole's_images_already_included_eV": 1.68}}, {"line": "In 3d5/2", "atom": "In5", "which_is": "surface In bonded to 5 O", "atoms_like_it_with_itself": 1, "bond_lengths_ang": {"O": [2.13, 2.15, 2.18, 2.19, 2.25]}, "height_over_the_clean_face's_outermost_heavy_atom_ang": -1.4, "binding_energy_eV": {"r²SCAN": 448.6, "HSE06": 448.61, "PBEsol": 448.51}, "shifts": [{"from": "the substrate's own line", "eV": {"r²SCAN": 0.35, "HSE06": 0.36, "PBEsol": 0.32}, "initial-state_part_in_r²SCAN_eV": 0.29, "final-state_part_in_r²SCAN_eV": 0.06}], "in_r²SCAN": {"bader_charge_without_and_with_the_hole_e": [1.91, 2.32], "correction_for_the_hole's_images_already_included_eV": 1.69}}], "agreement_of_the_functionals": {"shifts_whose_sign_they_agree_on": 5, "shifts_whose_sign_they_disagree_on": 0, "their_mean_span": "0.11 eV, or 5% of the shifts' mean size"}, "clean_face's_top_atoms'_binding_energies_in_r²SCAN_eV": ["O bonded to H and 2 In, 0.0 Å deep: 535.39", "In bonded to 6 O, 1.2 Å deep: 448.66", "O bonded to H and 3 In, 0.3 Å deep: 536.43", "O bonded to 3 In, 0.8 Å deep: 533.67", "In bonded to 5 O, 1.3 Å deep: 448.44", "O bonded to 4 In, 2.2 Å deep: 533.57", "O bonded to 4 In, 1.9 Å deep: 534.00", "In bonded to 5 O, 1.7 Å deep: 448.78"], "structure": {"about": "In Å, with z along the outward normal. The atoms with lines are numbered, and the rest of the species and the slab's nearest atoms follow.", "cell_ang": [[14.324, 0.0, 0.0], [-7.162, 12.405, 0.0], [0.0, 0.0, 21.0]], "atoms": ["Cl1 0.00 0.00 0.00", "In2 1.76 0.56 -1.92", "O3 -0.27 -3.05 -0.07", "In4 0.08 -2.97 -2.34", "In5 -1.93 0.41 -2.07", "H 0.62 -3.42 0.06", "H -0.22 -2.12 0.22", "O -0.04 1.14 -2.81", "O -1.64 -1.77 -2.56", "O -3.82 -0.43 -1.56", "O 1.62 -1.39 -2.81", "O 1.84 -3.94 -1.57", "O 1.76 2.65 -1.37", "O -2.12 2.50 -1.48", "O -2.29 0.43 -4.23", "O -0.48 -5.08 -2.56", "O -0.10 -3.01 -4.55", "O 3.53 1.30 -3.05", "O 3.50 -0.56 -0.94", "H 3.52 -0.63 0.02", "In 1.58 -1.71 -5.01", "In 3.39 -2.65 -2.23", "In -3.76 -2.35 -2.39", "In -0.20 -5.11 -4.88", "In 1.53 -6.00 -2.03", "In -0.19 3.31 -1.87", "In -0.39 1.56 -4.85", "In 3.50 3.44 -2.25", "In -1.72 -1.55 -4.88"]}, "run_times": ["the ground state of a slab in VASP, in PBEsol and then r²SCAN and then HSE06, with its answer to a field (140 atoms): 4,188 s on 16 vCPUs (AMD EPYC).", "a core hole of a slab in VASP, in PBEsol and then r²SCAN and then HSE06, 5 runs (140 atoms): 2,209 to 3,097 s each on 16 vCPUs (AMD EPYC, Intel Xeon)."]}